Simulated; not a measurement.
{"material": "amorphous Si₆₅Al₃₀Sr₅ oxide", "family": "silicate, aluminate and oxynitride glasses", "design": {"Al": 30, "Mg": 0, "Sr": 5, "La": 0, "Y": 0, "Sc": 0, "Ta": 0, "Ti": 0, "nitrogen": 0}, "nominal_atomic_percent": {"Si": 23.21, "Al": 10.71, "Sr": 1.79, "O": 64.29}, "method": "A learned potential (a NEP fitted to r²SCAN) cooled 16 melts of about 400 atoms from 3850 K at 7 K/ps in LAMMPS. Anions were kept from pairing in the melts, and any percentage of N in the name is of the anions. The densities and neighbours are the potential's, at 300 K, over the 16 that stayed amorphous. The mean coordination counts the anions around a cation, which lie within 2.4 Å of Al, 2.1 Å of Si and 3.3 Å of Sr. The neighbours are counted in the same way. The rest are means over small cells, which the potential quenched faster. r²SCAN in the DFT code relaxed the atoms without spin, in a cell whose volume the potential had set, and HSE06 was run on the result. A gap lies between a cell's highest filled and lowest empty levels at Γ, so tail and defect states count. The formation energy is from the elements' crystals and O₂ and N₂ molecules, with no correction. The quench is many orders of magnitude faster than any real melt's, and the glass has no hydrogen or pores, so a deposited film may be denser or lighter. This composition may crystallise or unmix when it is really melted.", "check_against_measurements": {"summary": "This method's density was compared with 56 measurements on bulk silicate, aluminate and oxynitride glasses, of which 23 were new after the potential's last refit. It was 4% low on average and 11% low at worst, in the only glass with Ta, and a change between two glasses was off by 3.7% (root mean square). Only one glass had Ti, and every one with nitrogen also had Mg, Sr, Sc, Y or La. The number density is the same quantity over the known mean mass, so it has the same errors. No deposited film was compared, and nor was any gap, formation energy or coordination number.", "properties": {"density": {"bar": "met", "least_change_taken_as_resolved": "8%"}, "number density": {"bar": "met", "least_change_taken_as_resolved": "8%"}}}, "density_g_per_cm3": {"mean": 2.455, "standard_error": 0.009}, "atoms_per_nm3": {"mean": 69.54, "standard_error": 0.253}, "mean_coordination": {"mean": 4.199, "standard_error": 0.009}, "formation_energy_ev_per_atom": {"mean": -2.992, "standard_error": 0.003}, "r2scan_gap_ev": {"mean": 4.938, "standard_error": 0.107}, "hse06_gap_ev": {"mean": 6.043, "standard_error": 0.109}, "each_glass_density_g_per_cm3": [2.42, 2.526, 2.469, 2.47, 2.516, 2.426, 2.477, 2.479, 2.422, 2.438, 2.425, 2.44, 2.397, 2.451, 2.489, 2.428], "neighbours": {"Al": {"O": {"number": 4.122, "distance_angstrom": 1.789}}, "Si": {"O": {"number": 4.002, "distance_angstrom": 1.628}}, "Sr": {"O": {"number": 7.237, "distance_angstrom": 2.741}}}, "small_cells": {"asked": 6, "relaxed": 6, "with_hse06": 6, "whose_relaxation_ended_early": 0, "with_crystalline_order": 0}, "run_times": ["a learned potential's quench at 7 K/ps in LAMMPS, 4 melts to a run, 4 runs (398 to 403 atoms): 4,195 to 5,636 s each on 4 vCPUs (AMD EPYC).", "a learned potential's quench of 6 small cells in LAMMPS (78 atoms): 457 s on 4 vCPUs (AMD EPYC).", "r²SCAN relaxation, 6 runs (78 to 81 atoms): 29 to 48 s each on 16 vCPUs (AMD EPYC, Intel Xeon).", "r²SCAN single point, 6 runs (78 to 81 atoms): 6 to 12 s each on 16 vCPUs (AMD EPYC).", "HSE06 single point, 6 runs (78 to 81 atoms): 12 to 30 s each on 16 vCPUs (AMD EPYC, Intel Xeon)."]}